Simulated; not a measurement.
{"formula": "Li5TlO4", "space_group": "P4_2/nmc", "property": "electric field gradients and quadrupole couplings", "method": {"name": "r²SCAN", "program": "dft", "known_error": "In our tests on 74 crystals, 83 quadrupole couplings of various elements lay typically 10% from the measured ones, and within 25% four times in five, though small ones can be far off."}, "notes": ["The gradients are for atoms at rest. Vzz is the tensor's principal value of largest size. A coupling is the size of eQVzz/h, for the isotope's tabulated quadrupole moment Q (Stone, IAEA, INDC(NDS)-0833, 2021). A site's number counts its element's sites in the structure's order.", "Spin–orbit coupling is left out, which can move the gradients at and beside Tl. In our tests it moved some heavy elements' by next to nothing, and Bi's in Bi₂Se₃ by over half.", "We haven't compared a gradient at Tl with measurement, so the known error doesn't cover it.", "The remaining notes are on the crystal's structure and ground state.", "The gap in r²SCAN is typically 20 to 30% too narrow, by our tests."], "structure": {"origin_choice": 2, "cell": {"a": 13.197, "c": 4.707}, "sites": [["Li", "2a", 0.75, 0.25, 0.75], ["Li", "2b", 0.75, 0.25, 0.25], ["Li", "4d", 0.25, 0.25, 0.1543], ["Li", "8f", -0.0113, 0.0113, 0.25], ["Li", "8f", 0.1204, 0.8796, 0.25], ["Li", "16h", 0.11, 0.1413, 0.6849], ["Tl", "8g", 0.25, 0.5231, 0.7113], ["O", "8g", 0.25, 0.1338, 0.9117], ["O", "8g", 0.25, 0.6359, 0.0238], ["O", "16h", 0.0101, 0.1143, 0.9699]], "relaxed_in": "r²SCAN", "starting_structure": "a measured one from the Crystallography Open Database"}, "values": {"sites": {"Li1": {"Vzz_1e21_V_per_m2": -0.028, "asymmetry": 0.0, "Vzz_axis": "along c", "isotope": "7Li", "quadrupole_coupling_size_MHz": 0.027, "highest_NQR_line_MHz": 0.014}, "Li2": {"Vzz_1e21_V_per_m2": -0.058, "asymmetry": 0.0, "Vzz_axis": "along c", "isotope": "7Li", "quadrupole_coupling_size_MHz": 0.056, "highest_NQR_line_MHz": 0.028}, "Li3": {"Vzz_1e21_V_per_m2": 0.05, "asymmetry": 0.01, "Vzz_axis": "at right angles to c", "isotope": "7Li", "quadrupole_coupling_size_MHz": 0.048, "highest_NQR_line_MHz": 0.024}, "Li4": {"Vzz_1e21_V_per_m2": -0.183, "asymmetry": 0.3, "Vzz_axis": "at 23° to its shortest bond (to O)", "isotope": "7Li", "quadrupole_coupling_size_MHz": 0.177, "highest_NQR_line_MHz": 0.09}, "Li5": {"Vzz_1e21_V_per_m2": 0.05, "asymmetry": 0.4, "Vzz_axis": "at 54° to its shortest bond (to O)", "isotope": "7Li", "quadrupole_coupling_size_MHz": 0.048, "highest_NQR_line_MHz": 0.025}, "Li6": {"Vzz_1e21_V_per_m2": -0.193, "asymmetry": 0.58, "Vzz_axis": "at 18° to its shortest bond (to O)", "isotope": "7Li", "quadrupole_coupling_size_MHz": 0.186, "highest_NQR_line_MHz": 0.098}, "Tl": {"Vzz_1e21_V_per_m2": 29.3, "asymmetry": 0.63}, "O1": {"Vzz_1e21_V_per_m2": 5.47, "asymmetry": 0.06, "isotope": "17O", "quadrupole_coupling_size_MHz": 3.38, "highest_NQR_line_MHz": 1.01}, "O2": {"Vzz_1e21_V_per_m2": 11.8, "asymmetry": 0.05, "isotope": "17O", "quadrupole_coupling_size_MHz": 7.29, "highest_NQR_line_MHz": 2.19}, "O3": {"Vzz_1e21_V_per_m2": 9.38, "asymmetry": 0.08, "isotope": "17O", "quadrupole_coupling_size_MHz": 5.8, "highest_NQR_line_MHz": 1.74}}}, "ground_state": {"method": "r²SCAN", "program": "dft", "energy_above_hull_meV_per_atom": 0, "magnetic_order": "none"}, "run_times": {"this_property": ["r²SCAN single point with electric field gradients (80 atoms, 72 k-points): 22 s on 16 vCPUs (AMD EPYC)."]}}